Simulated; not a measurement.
{"formula": "FePd3", "space_group": "Pm-3m", "property": "a structure, formation energy and energy above competing phases from up to four learned potentials", "method": {"name": "a look by learned potentials, starting from the crystal as relaxed in r²SCAN", "program": "UPET 0.3.1; MACE 0.3.16; ASE 3.30", "run_in": "the learned potential PET-OMATPES", "as_run": ["Learned potentials relaxed the crystal again, with its symmetry kept, so the structure and all values here come from their relaxations and not from DFT's. They give no moments and no gap. This is PET-OMATPES's structure."], "in_general": "Up to four learned potentials, and not DFT, relax the crystal, its elements and its likeliest competing phases: PET-MAD 1.6 and PET-OMATPES, which learned r²SCAN, and PET-OMat and MACE-MPA-0, which learned PBE. The first that suits it gives the values. None has dispersion or tells magnetic orders apart. For nine in ten dense, nonmagnetic crystals, volume was within 1% of r²SCAN's, and energy above competing phases within 25 meV per atom. ASE relaxes each structure, and our own scripts compare their energies. A gas is taken as a solid, with a fixed correction to r²SCAN's gas in the potentials that learned that functional.", "caveats": ["In our tests against r²SCAN, PET-OMATPES's formation energies were typically 0.1 eV too high for each Fe (with a scatter of 0.15)."]}, "notes": ["potential | learned from | space group | volume (Å³ per atom) | formation energy (eV per atom) | height above the lowest mixture (meV per atom) | height above the formula's lowest other listed structure (meV per atom)", "In our tests against r²SCAN, PET-OMATPES's formation energies were typically 0.1 eV too high for each Fe (with a scatter of 0.15).", "Fixed settings of the potentials' relaxations of a crystal and its competing phases, unless a run says otherwise: BFGS moves the atoms and the cell together, in steps of up to 0.15 Å, until the forces are under 0.003 eV/Å or ten energies in a row lie within 0.04 meV per atom. It stops after 300 steps, or fewer in a cell of over 20 atoms, and has then settled only if its energy moved by under 2 meV per atom in the last fifth of those steps."], "values": {"volume_in_a_learned_potential_at_its_own_relaxed_structure_in_Å³_per_atom": 14.42, "formation_energy_in_a_learned_potential_at_its_own_relaxed_structures_in_eV_per_atom": -0.147, "energy_above_competing_phases_in_a_learned_potential_at_its_own_relaxed_structures_in_meV_per_atom": 11}, "structure": {"cell": {"a": 3.861}, "sites": [["Fe", "1a", 0, 0, 0], ["Pd", "3c", 0, 0.5, 0.5]], "relaxed_in": "r²SCAN", "starting_structure": "a calculated one from the Materials Project"}, "notes_on_the_results": {"notes": ["Learned potentials relaxed the crystal again, with its symmetry kept, so the structure and all values here come from their relaxations and not from DFT's. They give no moments and no gap. This is PET-OMATPES's structure.", "Relaxed FePd₃: space group Pm-3m, 4 atoms in the primitive cell, 14.42 Å³ per atom, 10.80 g/cm³", "{\"group\": \"Pm-3m\", \"cell\": {\"a\": 3.863}, \"sites\": [[\"Fe\", \"1a\", 0, 0, 0], [\"Pd\", \"3c\", 0, 0.5, 0.5]]}", "Neighbours: Fe has 12 Pd at 2.73 Å [cuboctahedron]. Pd has 4 Fe at 2.73 Å and 8 Pd at 2.73 Å [cuboctahedron]. The shortest Fe–Fe distance is 3.86 Å.", "PET-OMATPES | r²SCAN | Pm-3m | 14.42 | −0.147 | 11 | 6", "PET-OMat | PBE | Pm-3m | 14.69 | −0.109 | 5 | 1", "MACE-MPA-0 | PBE | Pm-3m | 14.80 | −0.102 | −2 | 0", "Each potential's energies are on its own scale. It relaxed the elements too, and the listed phases that were likeliest to compete: 13 compounds of other formulas and 2 other structures of this formula. In PET-OMATPES the energy above these competing phases is 11 meV per atom, which is the height above the mixture.", "PET-MAD is left out, since it learned from calculations without spin. Given the above, the following numbers count as no result, and can be far off. PET-MAD gave a volume of 13.77 Å³ per atom, a formation energy of 0.173 eV per atom, a height of 173 meV per atom above the lowest mixture and a height of 25 meV per atom above the formula's lowest other listed structure.", "In PET-OMATPES, PET-OMat and MACE-MPA-0, the lowest mixture is 75% Fe₂Pd₇ (structure by analogy, space group Fmmm) and 25% FePd₂ (from Alexandria, space group I4/mmm), by atoms. In PET-MAD, it is 75% elemental Pd (space group Fm-3m) and 25% elemental Fe (space group Im-3m), by atoms. In each potential, the formula's lowest other listed structure is FePd₃ (structure by analogy, space group I4/mmm).", "Relaxing the crystal took 3 steps in PET-OMATPES (from PET-OMat's result), 3 steps in PET-OMat and 3 steps in MACE-MPA-0."]}, "run_times": {"this_calculation": ["The learned potentials MACE-MPA-0, PET-MAD, PET-OMat and PET-OMATPES, relaxation in each, 20 runs: from 17 s (4 atoms) to 37 s (16 atoms) on 4 vCPUs, summing to 8.9 min."]}}